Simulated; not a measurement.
{"formula": "BaMgSnSb2", "space_group": "Cmc2_1", "property": "Seebeck coefficient against doping and temperature", "of": {"carriers": "electrons"}, "method": {"name": "Boltzmann equation at a constant relaxation time, on r²SCAN's bands with spin–orbit coupling and without rVV10", "program": "The DFT code and BoltzTraP2 26.3.1", "known_error": "In our tests on six undoped semimetals at 300 K, it had the wrong sign in four, and missed the measured coefficients by 9 to 177 μV/K. In later tests with the DFT code on ScAs and WSi₂, whose bands overlap by over 1 eV, it had the right signs, and missed their small coefficients by up to 7 μV/K. Our only test on a doped crystal whose bands overlap by over 0.1 eV in r²SCAN was Cu₃SbSe₄, which is really a semiconductor, and there it missed measured coefficients by up to 340 μV/K. Our checks add no k-points between the lines that a note describes, so a value can occasionally be off by several times what they show, above all where many bands cross near an edge, as in a supercell."}, "notes": ["Each mass is that of one parabolic band with as many electrons and the same conductivity or Seebeck coefficient. Those are of the electrons alone, and count the undoped crystal's own among them.", "The values without an axis are for grains of all orientations side by side.", "While one sign of carrier conducts, the coefficient depends on how the relaxation time changes with energy, and not on its length. The second set of values has scattering in proportion to the density of states, which in doped crystals missed measurements by more, nearly always falling short, and sometimes had the wrong sign. Among undoped semimetals it had the measured sign in CoSi, NbP, NbAs, TaAs and ScAs, but on r²SCAN's bands not in Fe₂VAl.", "Doping only moves the Fermi level in the static crystal's bands, which is crude at 10²¹ per cm³. Phonon drag and polarons are left out, and whether the crystal can be so doped or so heated isn't calculated."], "caution": "Some of these results are doubtful; see the notes after them.", "structure": {"cell": {"a": 4.845, "b": 18.042, "c": 7.518}, "sites": [["Ba", "4a", 0, 0.186, 0], ["Mg", "4a", 0, 0.4005, 0.1082], ["Sn", "4a", 0, 0.0266, 0.3012], ["Sb", "4a", 0, 0.1722, 0.5026], ["Sb", "4a", 0, 0.4515, 0.4742]], "relaxed_in": "r²SCAN+rVV10", "starting_structure": "a calculated one from the Open Quantum Materials Database"}, "values": {"net_doping_per_cm3": [1e+18, 1e+19, 1e+20, 1e+21], "seebeck_coefficient_microvolt_per_K": {"300 K": [-4, -5, -7, -16], "600 K": [-12, -12, -16, -30], "900 K": [-20, -20, -25, -42]}, "seebeck_coefficient_with_scattering_by_density_of_states_microvolt_per_K": {"300 K": [-11, -11, -9, 4], "600 K": [-24, -24, -22, 4], "900 K": [-33, -33, -32, 3]}, "seebeck_coefficient_by_axis_microvolt_per_K": {"a": {"300 K": [-16, -16, -18, -14], "600 K": [-31, -32, -34, -27], "900 K": [-43, -43, -47, -39]}, "b": {"300 K": [18, 18, 22, -41], "600 K": [24, 25, 29, -74], "900 K": [18, 19, 19, -95]}, "c": {"300 K": [6, 6, 4, -13], "600 K": [9, 9, 5, -25], "900 K": [11, 10, 5, -35]}}, "conductivity_over_relaxation_time_1e18_per_ohm_m_s": {"300 K": [38, 38, 39, 76], "600 K": [39, 40, 41, 75], "900 K": [41, 41, 43, 74]}, "conductivity_over_relaxation_time_by_axis_1e18_per_ohm_m_s": {"a": {"300 K": [64, 64, 70, 160], "600 K": [67, 67, 73, 160], "900 K": [72, 72, 77, 150]}, "b": {"300 K": [14, 14, 13, 15], "600 K": [14, 13, 13, 16], "900 K": [13, 13, 12, 17]}, "c": {"300 K": [37, 37, 36, 53], "600 K": [38, 38, 37, 52], "900 K": [39, 39, 39, 51]}}, "undoped_seebeck_coefficient_microvolt_per_K": {"300 K": -4, "600 K": -12, "900 K": -19}, "undoped_seebeck_coefficient_with_scattering_by_density_of_states_microvolt_per_K": {"300 K": -11, "600 K": -25, "900 K": -33}, "undoped_seebeck_coefficient_by_axis_microvolt_per_K": {"a": {"300 K": -16, "600 K": -31, "900 K": -43}, "b": {"300 K": 18, "600 K": 24, "900 K": 18}, "c": {"300 K": 6, "600 K": 9, "900 K": 11}}, "undoped_conductivity_over_relaxation_time_1e18_per_ohm_m_s": {"300 K": 38, "600 K": 39, "900 K": 41}, "undoped_conductivity_over_relaxation_time_by_axis_1e18_per_ohm_m_s": {"a": {"300 K": 64, "600 K": 67, "900 K": 72}, "b": {"300 K": 14, "600 K": 14, "900 K": 13}, "c": {"300 K": 37, "600 K": 38, "900 K": 39}}, "undoped_carriers_of_each_sign_per_cm3": {"300 K": 2e+20, "600 K": 2.2e+20, "900 K": 2.5e+20}, "fermi_level_above_the_conduction_band_bottom_eV": {"300 K": [0.34, 0.34, 0.38, 0.72], "600 K": [0.35, 0.35, 0.38, 0.71], "900 K": [0.35, 0.35, 0.39, 0.69]}, "conductivity_mass_in_electron_masses": {"300 K": [0.25, 0.26, 0.27, 0.37], "600 K": [0.26, 0.26, 0.28, 0.38], "900 K": [0.28, 0.28, 0.29, 0.39]}, "seebeck_mass_in_electron_masses": {"300 K": [0.35, 0.36, 0.4, 0.53], "600 K": [0.38, 0.38, 0.41, 0.53], "900 K": [0.41, 0.41, 0.43, 0.54]}, "highest_power_factor_over_relaxation_time_1e10_W_per_m_K2_s": {"300 K": 1.9, "600 K": 6.7, "900 K": 13}, "doping_at_that_power_factor_per_cm3": {"300 K": 9e+20, "600 K": 1e+21, "900 K": 1e+21}, "seebeck_coefficient_at_that_power_factor_microvolt_per_K": {"300 K": -17, "600 K": -30, "900 K": -42}, "overlap_of_these_bands_eV": 0.65}, "ground_state": {"method": "r²SCAN+rVV10", "program": "dft", "energy_above_hull_meV_per_atom": 78, "magnetic_order": "none"}, "notes_on_the_results": {"notes": ["The undoped crystal's own electrons and holes change the coefficient by 10 μV/K or more up to 10²⁰ per cm³ at 300 K, up to 10²⁰ at 600 K and up to 10²⁰ at 900 K, and the second set's often at heavier doping and lower temperature too. Those values hang on the overlap, and on giving electrons and holes the same relaxation time. r²SCAN can close a real gap. HSE06 gives these bands no gap.", "The bands have an overlap of 0.65 eV, against an overlap of 0.63 eV without spin–orbit coupling. A narrow gap or an overlap can change much with the method, and these results with it.", "Within 0.3 eV of their bottom, the conduction bands have minima at the zone-boundary point k = (0, 1, 0) (one valley). Here k is in the reciprocal axes of the conventional cell. Valleys with a barrier of under 15 meV between them count as one. Where two bands cross, the interpolation can make the crossing look like a valley.", "The sums count the calculated bands' states within 1.2 eV of the band edges, with BoltzTraP2's limit on the Fermi function's argument (fd._FD_XMAX) set to 60. For the second set, our script finds the mean squared velocity at each energy in bins of 0.005 meV, on up to eight randomly shifted k-meshes.", "BoltzTraP2 interpolated the bands from 1,295 k-points that symmetry leaves distinct, and misses further points near the edges by about 1 meV. The crystal's lattice planes lie up to 9.0 Å apart, so each k-point near a band edge was put on a line of 16 across the zone, at right angles to those planes. As a check, the sums were repeated with lines of half as many, and with a Fourier series that is smoother from one line to the next, and on a coarser mesh of the interpolated bands, each time with other random shifts. That changes the given tables of Seebeck coefficients and conductivities by 1% or less, with a coefficient's size taken as at least 86 μV/K and at most 500.", "If the real crystal has a gap, even HSE06 may leave it too narrow or closed, since the structure was relaxed without one, which can move the bonds that set it.", "The undoped values hang on the overlap, and the coefficient above all on the assumption that electrons and holes have the same relaxation time.", "The highest power factor is sought among the dopings of 10¹⁷ to 10²¹ per cm³ that give the coefficient the carriers' own sign, and leave the Fermi level within 0.5 eV of the overlap. At 900 K it is still rising at one of those limits. At 300, 600 and 900 K its coefficient is under 100 μV/K in size, so the carriers' own conduction of heat would leave a poor thermoelectric."]}, "run_times": {"this_property": ["r²SCAN single point (10 atoms, 36 k-points): 11 s on 4 vCPUs (Intel Xeon).", "r²SCAN single point (10 atoms, 320 k-points): 25 s on 16 vCPUs (Intel Xeon).", "r²SCAN single point with band energies, 2 runs (10 atoms, 160 k-points): 35 s (bands at 152 k-points) and 43 s (bands at 419 k-points) on 16 vCPUs (Intel Xeon).", "r²SCAN single point with band energies (10 atoms, 160 k-points, bands at 19 k-points): 37 s on 4 vCPUs (Intel Xeon).", "r²SCAN+SOC single point with band energies, 4 runs (10 atoms, 162 k-points): from 68 s (bands at 34 k-points) to 3.8 min (bands at 198 k-points) on 16 vCPUs (Intel Xeon), summing to 11 min.", "r²SCAN+SOC single point with band energies, 3 runs (10 atoms, 162 k-points): from 3.5 min (bands at 198 k-points) to 5.8 min (bands at 197 k-points) on 16 vCPUs (Intel Xeon), summing to 15 min.", "BoltzTraP2, band interpolation and Boltzmann transport, 4 runs (10 atoms, 20 bands): from 36 s to 79 s (both of those: 1,295 irreducible k-points) on 4 vCPUs (AMD EPYC), summing to 4.0 min.", "BoltzTraP2, band interpolation and search for valleys (10 atoms, 20 bands, 708 irreducible k-points): 14 s on 4 vCPUs (Intel Xeon).", "Together these used 7.7 vCPU-hours."]}}